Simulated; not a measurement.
{"formula": "Hg3Se2Br2", "space_group": "C2/m", "property": "the gap and the moments in HISS, a hybrid with two range separations", "method": {"name": "a middle-range hybrid, starting from the crystal as relaxed in r²SCAN+rVV10", "program": "dft", "run_in": "HISS", "in_general": "HISS has exact exchange only at middle range (Lucero et al., 2012). Spin–orbit coupling and zero-point motion are left out. Allowing for those, in our tests it usually beat HSE06 in main-group semiconductors above 1.5 eV (tetrahedral ones mostly within 0.3), copper and silver halides, and wide-gap ionic crystals, though there it stays too narrow. Narrower gaps were too wide, and transition-metal oxides' by up to 3 eV. The DFT code gives the levels and the moments, and our own scripts find the band edges among them.", "caveats": ["The authors of HISS fitted its three parameters partly to the band gaps of a small set of solids, and this crystal may have been among them."]}, "notes": ["The DFT code calculated the crystal as relaxed in r²SCAN+rVV10, with no atom moved, in HISS, which has exact exchange only at middle range, on PBE: at most 36%, where two electrons are 0.8 Å apart, and none where they meet or are far apart."], "values": {"band_gap_by_HISS_in_eV": 2.74, "excess_of_the_least_direct_gap_over_the_band_gap_by_HISS_in_eV": 0.13}, "structure": {"cell": {"a": 17.515, "b": 9.339, "c": 9.889, "beta": 90.53}, "sites": [["Hg", "4e", 0.25, 0.25, 0], ["Hg", "4g", 0, 0.2382, 0], ["Hg", "4i", 0.2262, 0, 0.2842], ["Hg", "4i", 0.4723, 0, 0.7263], ["Hg", "8j", 0.1231, 0.224, 0.7044], ["Se", "8j", 0.0202, 0.232, 0.2535], ["Se", "8j", 0.2334, 0.268, 0.2538], ["Br", "4i", 0.1173, 0, 0.5057], ["Br", "4i", 0.1272, 0, 0.9764], ["Br", "4i", 0.3762, 0, 0.4718], ["Br", "4i", 0.3768, 0, 0.0259]], "relaxed_in": "r²SCAN+rVV10", "starting_structure": "a measured one from the Crystallography Open Database"}, "notes_on_the_results": {"notes": ["Band gap (HISS): 2.74 eV, indirect, from the zone-boundary point k = (1, 0, 0) to Γ. The least direct gap is 2.87 eV, at Γ. r²SCAN+rVV10's own gap is 1.75 eV, and its least direct gap is 1.85 eV. Here k is in the reciprocal axes of the conventional cell."]}, "run_times": {"this_calculation": ["HISS single point with band energies (28 atoms, 15 k-points, bands at 5 k-points): 11 min on 32 vCPUs (Intel Xeon)."]}}